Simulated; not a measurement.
{"formula": "MgSiO3", "space_group": "C2/c", "property": "refractive index and optical absorption", "method": {"name": "r²SCAN by independent particles, moved to HSE06's gap, without excitons, local fields, phonons or spin–orbit coupling", "program": "dft", "known_error": "In our tests on 54 crystals with direct gaps over 1.2 eV, it missed the refractive index measured below the gap by 3% on average, while Abbe numbers were about a quarter too high, and absorption near the edge was often only half the measured."}, "notes": ["The onsets share the error of HSE06's gap. In our tests on 19 crystals other than halides to which it gave over 6 eV, HSE06 missed the measured gap, mostly an edge of absorption, by 0.65 eV on average, and was usually too narrow.", "The remaining notes are on the crystal's structure and ground state.", "The gap in r²SCAN is typically 20 to 30% too narrow, by our tests."], "values": {"refractive_index_at_long_wavelengths": 1.61, "electronic_permittivity": 2.59, "refractive_index_at_589_nm": 1.62, "refractive_index_at_589_nm_by_polarisation": {"at 25° from c": 1.61, "along b": 1.62, "at 48° from a": 1.63}, "birefringence_at_long_wavelengths": 0.016, "birefringence_at_589_nm": 0.016, "abbe_number": 80, "onset_of_direct_absorption_at_1_per_μm_eV": 7.09, "onset_above_band_gap_eV": 0.51, "onset_of_direct_absorption_at_10_per_μm_eV": 8.2, "direct_absorption_at_589_nm_per_μm": 0, "efficiency_of_an_ideal_solar_cell_0.5_μm_thick_by_direct_absorption_percent": 0.0}, "measured": ["Measured on MgSiO3 (Pbca): electronic permittivity 2.69 (along b, 60 K, polarised infrared reflectance).", "Measured on MgSiO3 (Pbca): electronic permittivity 2.76 (along a, 60 K, polarised infrared reflectance).", "Measured on MgSiO3 (Pbca): electronic permittivity 2.66 (along c, 60 K, polarised infrared reflectance).", "Measured on MgSiO3 (phase not stated): refractive index 1.65 (at 589 nm).", "Measured on MgSiO3 (clinoenstatite): refractive index 1.654 (at 589 nm, single listed index).", "Measured on MgSiO3 (enstatite (orthorhombic)): refractive index 1.65 (at 589 nm, single value).", "Measured on MgSiO3 (clinoenstatite): refractive index 1.66 (at 589 nm, single value).", "Measured on MgSiO3 (enstatite, Pbca): size of the birefringence 0.01 (at 589 nm).", "Measured on Mg2Si2O6 (enstatite (orthorhombic), Pbca): size of the birefringence 0.009."], "structure": {"cell": {"a": 10.063, "b": 8.719, "c": 5.309, "beta": 112.49}, "sites": [["Mg", "4e", 0, 0.0977, 0.25], ["Mg", "4e", 0, 0.7378, 0.25], ["Si", "8f", 0.2081, 0.4097, 0.2038], ["O", "8f", 0.1183, 0.0931, 0.6648], ["O", "8f", 0.1223, 0.2521, 0.1579], ["O", "8f", 0.1513, 0.4709, 0.8826]], "relaxed_in": "r²SCAN", "starting_structure": "a calculated one from the Materials Project"}, "ground_state": {"method": "r²SCAN", "program": "dft", "energy_above_hull_meV_per_atom": 7, "magnetic_order": "none"}, "notes_on_the_results": {"notes": ["Every transition is moved up by 1.10 eV, which makes the least direct gap 6.74 eV, as in HSE06. The band gap in HSE06 is 6.58 eV, and without phonons nothing is absorbed between the two.", "The transition across r²SCAN's least direct gap, at Γ, is allowed: its Kane energy 2|p|²/m is 1.1 eV, as a mean over polarisations.", "Direct absorption that is under 1 per μm, but can still matter in a thick piece, begins at the least direct gap of 6.74 eV.", "Some polarisation reaches 1 per μm at 6.76 eV, and at 7.44 eV all of them do, a spread of 0.68 eV.", "Up to 14 eV, the mean ε₂, smoothed, has peaks of 3.1 at 12.1 eV and 3.1 at 13.3 eV.", "The remaining notes are on the crystal's structure and ground state.", "The crystal lies 7 meV per atom above another structure of this formula, a measured one (COD 1548551) in space group P2_1/c."]}, "run_times": {"this_property": ["HSE06 single point with band energies (20 atoms, 30 k-points, bands at 1 k-point): 46 s on 16 vCPUs (Intel Xeon).", "r²SCAN single point with independent-particle optics, 2 runs (20 atoms, 90 k-points): 10 s (1 k-point for the optics, 37 empty bands) and 3.1 min (55 empty bands) on 4 vCPUs (AMD EPYC).", "Together these used 25 vCPU-minutes."]}}